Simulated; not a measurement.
{"formula": "SrMg2Pt", "space_group": "Cmcm", "property": "vacancy", "of": {"defect": "Pt vacancy", "charge": 0}, "method": {"name": "r²SCAN supercell, relaxed in a fixed cell", "program": "dft", "known_error": "In 25 pure metals the vacancy's energy was 0.3 eV from the measured one on average and up to 1.1 eV off; no alloy or metallic compound was checked, and of magnetic compounds only two oxides, whose O vacancies were 0.3 and 0.9 eV too high."}, "notes": ["It is in a supercell of 48 atoms that repeats every 11.3 Å.", "In the compound the chemical potential of Pt is at most its element's, and wherever it is lower, the vacancy costs less by as much.", "The values leave out spin–orbit coupling."], "values": {"formation_energy_with_its_atom_put_in_its_element_eV": 2.75, "the_same_with_no_atom_moved_eV": 2.89, "element_as": "fcc Pt (space group Fm-3m)", "change_of_net_moment_muB": 0.0}, "structure": {"cell": {"a": 4.338, "b": 11.295, "c": 8.131}, "sites": [["Sr", "4c", 0, 0.0515, 0.25], ["Mg", "8f", 0, 0.3297, 0.0617], ["Pt", "4c", 0, 0.7691, 0.25]], "relaxed_in": "r²SCAN", "starting_structure": "a calculated one from the Materials Cloud three-dimensional crystals database, as copied in the data set Massive Atomic Diversity"}, "ground_state": {"method": "r²SCAN", "program": "dft", "energy_above_hull_meV_per_atom": 0, "magnetic_order": "none"}, "notes_on_the_results": {"notes": ["Relaxing moves the nearest atoms: 6 Mg by 0.08 Å outwards on average; 3 Sr by 0.07 Å outwards on average.", "A learned potential (PET-OMat) gave DFT its first guess, and found no other low minimum by pushing the atoms around this vacancy."]}, "run_times": {"this_property": ["The learned potential PET-OMat, relaxations of a supercell with a vacancy (47 atoms, 1 defect position): 27 s on 16 vCPUs (AMD EPYC).", "r²SCAN relaxation in a fixed cell, 2 runs (16 k-points): 15 s (48 atoms, 3 steps) and 19 s (47 atoms, 4 steps) on 16 vCPUs (AMD EPYC).", "r²SCAN single point, 5 runs: from 10 s (8 atoms, 750 k-points) to 2.5 min (47 atoms, 16 k-points, spin-polarised) on 16 vCPUs (AMD EPYC), summing to 6.1 min.", "r²SCAN single point (8 atoms, 96 k-points): 6 s on 4 vCPUs (AMD EPYC).", "Together these used 1.9 vCPU-hours.", "Its runs, timed or not, include those on the perfect crystal, but not any shared ones behind its element's energy."]}}